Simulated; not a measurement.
{"formula": "Mg2NiO4", "space_group": "Imma", "property": "phonon spectrum", "method": {"name": "harmonic phonons by finite displacements in r²SCAN+U", "program": "The DFT code for the forces and phonopy 4.13 for the interpolation, with our own scripts for the force constants and sums", "known_error": "In our tests of r²SCAN on insulators without moments, the highest optical frequency at Γ, without any longitudinal shift, was typically 1.3% from the measured one (91 crystals) and the entropy at 298 K 1.2% (62), with nine in ten within about 6 and 4%, but one soft polar mode was 30% too low."}, "notes": ["The force constants are from frozen waves at 5 distinct wavevectors, on a superlattice that is at least 11 Å across.", "The LO–TO splitting is from Born charges and ε∞ found by perturbation theory with r²SCAN+U.", "The optical frequencies at Γ are without the shift of the longitudinal modes.", "The sums over the modes are given whether or not the crystal survives to each temperature, and leave out anharmonicity and thermal expansion.", "An instability between the calculated wavevectors could be missed, as could a weak one to a uniform strain.", "The Debye temperature is that of a Debye spectrum with the same mean frequency, and can lie far from the usual one, which rests on the sound waves.", "Wavevectors q are in the reciprocal axes of the conventional cell.", "The remaining notes are on the crystal's structure and ground state.", "In a compound of low-spin Fe, Co or Ni without moments, the gap in r²SCAN+U can be too wide as well as too narrow."], "caution": "Some of these results are doubtful; see the notes after them.", "values": {"has_imaginary_modes": false, "highest_frequency_cm-1": 758, "optical_frequencies_at_gamma_cm-1": [215, 229, 235, 236, 264, 267, 271, 284, 287, 340, 355, 357, 360, 364, 422, 437, 439, 444, 456, 457, 471, 471, 489, 497, 509, 525, 535, 543, 545, 548, 560, 569, 597, 602, 617, 680, 684, 706, 709], "highest_longitudinal_frequency_at_gamma_cm-1": 758, "frequencies_at_zone_boundary_cm-1": {"q = (0, 1/2, 1/2)": [105, 106, 188, 192, 216, 230, 255, 267, 273, 299, 304, 319, 329, 345, 380, 393, 402, 408, 426, 433, 434, 448, 453, 465, 470, 484, 490, 493, 511, 529, 533, 548, 557, 557, 579, 586, 638, 650, 674, 680, 716, 722], "q = (0, 0, 1)": [110, 160, 173, 188, 218, 229, 276, 278, 291, 301, 307, 313, 319, 320, 329, 400, 407, 417, 422, 436, 445, 451, 453, 460, 465, 478, 490, 503, 522, 526, 529, 546, 550, 579, 599, 611, 618, 623, 666, 681, 701, 731], "q = (1/2, 0, 1/2)": [117, 133, 159, 172, 202, 243, 248, 260, 275, 279, 310, 312, 324, 333, 370, 382, 386, 404, 419, 437, 437, 456, 463, 470, 477, 491, 518, 523, 528, 531, 539, 548, 558, 572, 574, 588, 600, 607, 679, 700, 720, 721], "q = (1/2, 1/2, 0)": [160, 160, 178, 178, 247, 247, 264, 264, 284, 284, 294, 294, 330, 330, 373, 373, 395, 395, 426, 426, 460, 460, 463, 463, 473, 473, 502, 502, 530, 530, 564, 564, 573, 573, 583, 583, 596, 596, 677, 677, 716, 716]}, "dispersion_cm-1": {"(ζ, 0, 0)": {"ζ = 0": [0, 0, 0, 215, 229, 236, 236, 264, 271, 271, 284, 287, 340, 355, 357, 360, 364, 422, 437, 439, 444, 456, 458, 471, 489, 497, 509, 521, 525, 535, 545, 548, 560, 569, 597, 602, 602, 617, 680, 706, 709, 719], "ζ = 1/2*": [78, 146, 185, 198, 206, 232, 232, 244, 251, 283, 291, 330, 338, 362, 367, 368, 392, 399, 405, 441, 446, 447, 460, 460, 476, 509, 518, 520, 524, 533, 547, 564, 565, 569, 574, 587, 601, 601, 674, 697, 716, 718], "ζ = 1": [110, 160, 173, 188, 218, 229, 276, 278, 291, 301, 307, 313, 319, 320, 329, 400, 407, 417, 422, 436, 445, 451, 453, 460, 465, 478, 490, 503, 522, 526, 529, 546, 550, 579, 599, 611, 618, 623, 666, 681, 701, 731]}, "(0, ζ, 0)": {"ζ = 0": [0, 0, 0, 225, 235, 236, 247, 264, 267, 271, 284, 287, 340, 355, 357, 360, 401, 422, 437, 439, 444, 456, 457, 471, 475, 489, 497, 509, 535, 543, 545, 548, 554, 560, 569, 597, 602, 680, 684, 685, 706, 709], "ζ = 1/2*": [94, 132, 184, 199, 227, 237, 253, 257, 279, 281, 297, 300, 330, 369, 379, 388, 395, 400, 428, 433, 445, 447, 465, 472, 472, 479, 482, 497, 511, 534, 536, 537, 552, 568, 569, 608, 620, 663, 673, 681, 703, 717], "ζ = 1": [110, 160, 173, 188, 218, 229, 276, 278, 291, 301, 307, 313, 319, 320, 329, 400, 407, 417, 422, 436, 445, 451, 453, 460, 465, 478, 490, 503, 522, 526, 529, 546, 550, 579, 599, 611, 618, 623, 666, 681, 701, 731]}, "(0, 0, ζ)": {"ζ = 0": [0, 0, 0, 215, 229, 235, 236, 264, 267, 274, 284, 287, 346, 355, 357, 360, 364, 422, 439, 439, 444, 456, 457, 471, 471, 497, 502, 524, 525, 535, 543, 545, 548, 560, 583, 602, 617, 643, 680, 684, 706, 758], "ζ = 1/2*": [97, 102, 147, 171, 221, 228, 252, 265, 269, 279, 298, 301, 328, 349, 371, 385, 394, 415, 427, 431, 445, 454, 459, 465, 476, 478, 493, 502, 521, 521, 536, 557, 558, 562, 581, 614, 616, 641, 676, 681, 708, 744], "ζ = 1": [110, 160, 173, 188, 218, 229, 276, 278, 291, 301, 307, 313, 319, 320, 329, 400, 407, 417, 422, 436, 445, 451, 453, 460, 465, 478, 490, 503, 522, 526, 529, 546, 550, 579, 599, 611, 618, 623, 666, 681, 701, 731]}}, "density_of_states": {"bin_width_cm-1": 40, "percent_of_modes": [0, 0, 2, 2, 5, 5, 7, 7, 5, 7, 7, 12, 7, 10, 8, 4, 3, 6, 1]}, "mean_frequency_cm-1": 431, "mean_frequency_by_element_cm-1": {"Mg": 360, "Ni": 355, "O": 485}, "debye_temperature_of_the_mean_frequency_K": 826, "widest_gap_cm-1": 0, "zero_point_energy_meV_per_atom": 80.1, "vibrational_free_energy_meV_per_atom": {"50 K": 80, "100 K": 80, "200 K": 75, "298 K": 64, "600 K": -1, "1000 K": -142}, "vibrational_entropy_J_per_K_mol_atoms": {"50 K": 0.3, "100 K": 1.8, "200 K": 7.3, "298 K": 13.3, "600 K": 27.6, "1000 K": 39.6}, "isochoric_heat_capacity_J_per_K_mol_atoms": {"50 K": 0.9, "100 K": 4.2, "200 K": 12.4, "298 K": 17.4, "600 K": 22.6, "1000 K": 24.1}, "isochoric_specific_heat_at_298_K_J_per_g_K": 0.711, "mean_on_site_force_constant_N_per_m": {"Mg": 216, "Ni": 524, "O": 242}, "rms_displacement_along_one_axis_at_298_K_Å": null, "rms_displacement_along_one_axis_at_0_K_Å": null, "rms_displacement_by_axis_at_298_K_Å": null}, "structure": {"cell": {"a": 5.778, "b": 5.806, "c": 8.367}, "sites": [["Mg", "4a", 0, 0, 0], ["Mg", "4e", 0, 0.25, 0.6069], ["Ni", "4c", 0.25, 0.25, 0.25], ["O", "8h", 0, 0.0339, 0.2494], ["O", "8i", 0.2349, 0.25, 0.0271]], "relaxed_in": "r²SCAN+U (U = 2.4 eV on Ni)", "starting_structure": "a guess, made by putting other elements into another crystal's structure, and relaxing or resizing it with learned potentials"}, "ground_state": {"method": "r²SCAN+U", "program": "dft", "energy_above_hull_meV_per_atom": 95, "magnetic_order": "none"}, "notes_on_the_results": {"notes": ["No mode is imaginary at the wavevectors that were calculated. Between them the interpolation dips to 7i cm⁻¹ in a few modes, which is probably its own error.", "The zone's boundary is listed only where a wave doubles the cell. The softest mode there has 43% of its kinetic energy on Ni, 39% on O and 18% on Mg.", "The spectrum has no gap wider than 6 cm⁻¹.", "The displacements are unsettled and may be far off, and the sums at 50 to 200 K are less sure than the rest, since they rest on the longest waves, which the interpolation makes too soft.", "The dispersion's lines are in the reciprocal axes of the conventional cell, and run from Γ up to the wave that doubles the primitive cell. A point with * is interpolated, which is least sure for the lowest branches, and can make a real mode imaginary. At ζ = 0 the longitudinal modes have their shift for that direction. Here the interpolation may well make the lowest modes too soft."]}, "run_times": {"this_property": ["r²SCAN+U single point (14 atoms, 384 k-points): 23 s on 4 vCPUs (AMD EPYC).", "r²SCAN+U single point, 64 runs: from 13 s (14 atoms, 384 k-points) to 52 s (28 atoms, 192 k-points) on 16 vCPUs (AMD EPYC), summing to 37 min.", "r²SCAN+U DFPT permittivity and Born charges with their ground state (14 atoms, 180 k-points, 720-point k-mesh for the field's response in a reduced basis): 4.3 min on 16 vCPUs (AMD EPYC).", "phonopy, phonon spectrum and thermal properties from given force constants (14 atoms): 9 s on 4 vCPUs (AMD EPYC).", "phonopy, phonon density of states from given force constants (14 atoms): 6 s on 4 vCPUs (AMD EPYC).", "phonopy, phonon dispersion from given force constants (14 atoms): 2 s on 4 vCPUs (AMD EPYC).", "Together these used 11 vCPU-hours."]}}